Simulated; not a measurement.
{"formula": "KInTi2O6", "space_group": "C2/c", "property": "relaxed structure and formation energy", "method": {"name": "r²SCAN", "program": "dft", "known_error": "On oxides and halides in our tests, it missed measured formation enthalpies by 0.07 eV per atom and volumes by 1% on average. Its competing phases and elements may have used any of our builds. Put on one zero, their energies agreed within 0.13 meV per atom in nine of ten, but about one magnetic run in fifty ended in another state."}, "notes": ["The hull is built from a list of measured and predicted phases of these elements, in the same method. Most of those were relaxed by a learned potential and then loosely by DFT, which in a few left the potential's cell as it was.", "In our tests the cohesive energies of 22 transition metals missed by 0.4 eV per atom on average, and a compound carries its elements' errors in proportion.", "A label such as O1 counts that element's sites, in the structure's order.", "Our list of phases has no other structure of this formula, so none was compared.", "In a wide-gap oxide of Ti, V, Nb, Ta, Mo or W, the gap in r²SCAN is typically 0 to 15% below the measured edge of absorption, by our tests."], "structure": {"cell": {"a": 10.581, "b": 9.675, "c": 5.858, "beta": 106}, "sites": [["K", "4e", 0, 0.1901, 0.25], ["In", "4e", 0, 0.5894, 0.25], ["Ti", "8f", 0.2127, 0.0936, 0.8023], ["O", "8f", 0.1072, 0.4235, 0.1249], ["O", "8f", 0.1501, 0.0086, 0.0301], ["O", "8f", 0.1474, 0.2615, 0.7347]], "relaxed_in": "r²SCAN", "before_relaxation": {"source": "a calculated one from the Open Quantum Materials Database", "space_group": "C2/c", "cell": {"a": 10.511, "b": 9.631, "c": 5.845, "beta": 105.58}, "sites": [["K", "4e", 0, 0.1889, 0.25], ["In", "4e", 0, 0.5899, 0.25], ["Ti", "8f", 0.2112, 0.0941, 0.7914], ["O", "8f", 0.1063, 0.4202, 0.1269], ["O", "8f", 0.1447, 0.0158, 0.0246], ["O", "8f", 0.1486, 0.2656, 0.7148]]}}, "values": {"formation_energy_eV_per_atom": -2.769, "energy_above_hull_meV_per_atom": 31, "cohesive_energy_eV_per_atom": 5.74, "band_gap_eV": 4.25, "gap_is_direct": false, "least_direct_gap_eV": 4.3, "density_g_per_cm3": 3.98, "volume_Å3_per_atom": 14.41, "magnetic_order": "none", "dimensions_of_bonding": 3, "is_polar": false, "nearest_neighbours_Å": {"Ti–O": 1.77, "In–O": 2.14, "K–O": 2.72}, "neighbours": {"K": "8 O at 2.72 to 2.92 Å", "In": "6 O (2 at 2.14, 2 at 2.18 and 2 at 2.20 Å) [InO₆ octahedron, angles 78 to 100°]", "Ti": "4 O (1 at 1.77 and 3 at 1.84 Å) [TiO₄ tetrahedron, angles 105 to 117°]", "O1": "1 Ti at 1.84 Å, 2 In at 2.18 and 2.20 Å and 1 K at 2.72 Å", "O2": "2 Ti at 1.84 Å (139° apart) and 2 K at 2.73 and 2.90 Å", "O3": "1 Ti at 1.77 Å, 1 In at 2.14 Å (Ti–O–In 149°) and 1 K at 2.92 Å"}, "shortest_distances_of_other_pairs_Å": {"In–In": 3.4, "In–Ti": 3.42, "Ti–Ti": 3.44, "K–Ti": 3.51, "K–In": 3.62}, "lowest_mixture_of_other_formulas": [{"formula": "K2Ti4O9", "space_group": "C2/m", "share_of_atoms": 0.75, "formation_energy_eV_per_atom": -3.116, "structure_is_from": "the Materials Project"}, {"formula": "In2O3", "space_group": "Ia-3", "share_of_atoms": 0.25, "formation_energy_eV_per_atom": -1.851, "structure_is_from": "the Materials Project"}], "energy_above_that_mixture_meV_per_atom": 31}, "notes_on_the_results": {"notes": ["DFT reaches this structure both by itself and after a learned potential has taken the relaxation's first steps. No distortion of lower symmetry was looked for, except any that an order of spins or orbitals brings, so the crystal may be unstable against one.", "Through its 6 O, In shares edges with 2 In, and corners with 6 Ti. Through its 4 O, Ti shares corners with 3 In and 2 Ti (Ti–O–Ti 139°). That count leaves out K.", "The formation energy is relative to bcc K, tetragonal In, ω-Ti (lower in r²SCAN than its usual form) and O₂ molecules.", "No moments survive from a start with parallel spins.", "The band gap is indirect, from the zone-boundary point k = (1, 0, 0) to a point near k = (0, 0.63, 0). At their nearest, the two edges' k-points lie 0.24 Å⁻¹ apart. The least direct gap lies at a point near k = (0, 0.78, 0). Here k is in the reciprocal axes of the conventional cell."]}, "run_times": {"relaxation_and_ground_state": ["The learned potential PET-MAD, first guess at the structure, which DFT may not use (20 atoms): 12 s on 4 vCPUs (AMD EPYC).", "r²SCAN single point, 2 runs (20 atoms, 36 k-points, spin-polarised): 22 to 23 s each on 4 vCPUs (Intel Xeon).", "r²SCAN single point (20 atoms, 144 k-points): 16 s on 16 vCPUs (Intel Xeon).", "r²SCAN relaxation, 2 runs (20 atoms): 11 s (24 k-points, 6 steps) and 16 s (36 k-points, 7 steps) on 16 vCPUs (Intel Xeon).", "r²SCAN single point with band energies (20 atoms, 36 k-points, bands at 76 k-points): 20 s on 16 vCPUs (Intel Xeon).", "r²SCAN single point with band energies, 2 runs (20 atoms, 36 k-points): 14 s (bands at 9 k-points) and 45 s (bands at 15 k-points) on 4 vCPUs (Intel Xeon).", "Together these used 25 vCPU-minutes."]}}